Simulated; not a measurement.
{"fragment": "CF3", "formula": "CF3", "face": "Rh(211)", "about": "Part of a network of reactions for the thermal atomic layer deposition of Rh on itself. The slab was cut from the crystal at rev-vdW-DF2's lattice (a = 3.811 Å), and is 8.4 Å thick, with its lowest 50% of atoms held. It has (111) terraces three atoms wide, between (100) steps. In rev-vdW-DF2's tests of this slab with Cl, CO and an adatom, a finer k-mesh than the energies' moved an energy of adsorption by up to 0.02 eV (1.3%), a wider cell (where the site was the same) by 0.006 eV (0.4%), and more held layers by 0.03 eV (1.7%), where the percentages are of those energies' mean size. The clean slab has no moment in rev-vdW-DF2, but r²SCAN+rVV10 has a magnetic state that is 2 meV an atom lower, which isn't used.", "method": "Plane-wave PAW DFT. rev-vdW-DF2 made the structures and vibrations, from starts that learned potentials proposed, and r²SCAN+rVV10, optB88-vdW and RPBE are single points on those structures. optB88-vdW is close kin to rev-vdW-DF2, so their agreement shows little, and RPBE has no dispersion, so it binds large fragments too weakly. A star marks what is adsorbed. Each fragment is alone in its cell on a clean face, where a film that grows is crowded and rough. Energies are electronic, with no zero-point energy unless they say so. The slab is Rh72, with its lowest 36 atoms held, in a cell of 1.07 nm² by 25 Å, with a dipole correction. Its k-mesh is 2×2 shifted for structures and 3×3 for energies, which are extrapolated from a Gaussian smearing of 0.2 eV. Each energy had a search for lower electronic states. rev-vdW-DF2's also tested for a magnet, and the other methods have spin only where it found one. Free molecules and solids were relaxed in rev-vdW-DF2 too, in cells and meshes of their own, and each method has one cutoff for them and the slab. Atoms count as bonded within 1.22 times the sum of their covalent radii plus 0.1 Å, and hollows of different stacking aren't told apart. Wavenumbers are with the slab held still, so by the reduced mass the stretch of a bond to one of its atoms is too low, by up to about half where that atom is much the lighter.", "search": "The learned potential PET-MAD relaxed 112 starts, which were made by docking it at random sites. It then tried 64 changes to the lowest. Another learned potential relaxed 144 more starts. DFT relaxed 5 of the proposed structures.", "known_errors": ["Against 9 binding energies of H, O and small molecules on Ru, Rh and Ir, derived from measurements, the mean absolute error was 0.33 eV (29% of the mean size) in rev-vdW-DF2, 0.49 (43%) in r²SCAN+rVV10, 0.33 (29%) in optB88-vdW and 0.29 (25%) in RPBE. In rev-vdW-DF2, all of them were too strong. RPBE's error is mostly that of NH₃ and two alkanes, which it binds too weakly or not at all. In rev-vdW-DF2, 7 differences between them of over 0.2 eV (0.61 on average) were 25% off, and 100% had the right sign. So rev-vdW-DF2 missed our pass mark (0.2 eV and 25%, with differences under 50% off and 85% right in sign). Trends between faces are barely tested. No measured case had a halogen, a precursor or a large ligand, or was on Mo or a compound.", "A random 75 early fragments were searched again, about three times as hard and from another seed. In rev-vdW-DF2 that found a state over 0.1 eV lower (3% of a mean formation energy) in 6 of them, by at most 0.8 eV. The larger ones among them had had about 50 to 65 starts on PET-MAD, where later ones have 112."], "first_starts_that_became_something_else_on_PET-MAD": {"CF2* + F*": 1}, "formation_energy_eV": {"reaction": "3 HF(g) + CH4(g) → CF3* + 3.5 H2(g)", "rev-vdW-DF2": 1.96, "r²SCAN+rVV10": 1.88, "optB88-vdW": 1.85, "RPBE": 2.76, "range": "0.91 eV, 43% of their mean size (0.11 eV without RPBE)", "signs": "agree"}, "in_rev-vdW-DF2": {"bonded": "C to 1 Rh", "bonds_to_the_slab_Å": {"C2–Rh(s)": [2.02]}, "own_bonds_Å": {"F1–C2": 1.36, "C2–F3": 1.43, "C2–F4": 1.36}, "bader_charge_e": -0.35, "bader_charges_e": {"F1": -0.63, "C2": 1.51, "F3": -0.6, "F4": -0.63}, "work_function_eV": {"clean": 5.15, "with_it": 5.62}, "d_band_centre_of_the_bonded_atoms_when_clean_eV": -1.59, "largest_move_of_a_slab_atom_Å": 0.06, "wavenumbers_cm-1": "21 36 51 191 206 223 468 480 662 806 1013 1032", "structure_Å": "F1 0.00 0.00 2.84; C2 0.20 1.05 2.01; F3 -0.88 1.93 2.29; F4 1.30 1.71 2.47; Rh(s) 0.30 0.55 0.06"}, "run_times": ["a search for a fragment's poses with the learned potential PET-MAD (76 atoms): 411 s on 16 vCPUs (AMD EPYC).", "relaxations with a learned potential, and not DFT (76 atoms): 25 s on one shared H100.", "rev-vdW-DF2 relaxation of a slab, 6 runs (72 to 76 atoms): 34 to 300 s each on 16 vCPUs (AMD EPYC, Intel Xeon).", "rev-vdW-DF2 single point on a slab, with a search for lower electronic states, 3 runs (72 to 76 atoms): 25 to 363 s each on 16 vCPUs (AMD EPYC).", "r²SCAN+rVV10 single point on a slab, with a search for lower electronic states, 2 runs (72 to 76 atoms): 122 to 208 s each on 16 vCPUs (AMD EPYC).", "optB88-vdW single point on a slab, with a search for lower electronic states, 2 runs (72 to 76 atoms): 38 to 147 s each on 16 vCPUs (AMD EPYC, Intel Xeon).", "RPBE single point on a slab, with a search for lower electronic states, 2 runs (72 to 76 atoms): 29 to 94 s each on 16 vCPUs (AMD EPYC, Intel Xeon).", "rev-vdW-DF2 force constants of an adsorbate by finite differences in the DFT code (76 atoms): 764 s on 16 vCPUs (Intel Xeon)."]}